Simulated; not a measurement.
{"formula": "La2Pd6Sb", "space_group": "C2/m", "property": "optical response and colour of a metal", "method": {"name": "r²SCAN", "program": "dft", "known_error": "In our tests on 21 metals, its reflectance near 633 nm missed the measured one by 4 percentage points in the median, but by 19 to 28 in copper, TiN and AuAl₂, and in an earlier test by 38 in VN."}, "notes": ["The spectrum is that of independent particles, without local fields or spin–orbit coupling. The free electrons' damping isn't calculated, but taken as 0.1 eV. The transitions between bands are smeared by 0.1 eV, and their lifetimes, which would smooth peaks and dips, are left out.", "A reflectance is a flat surface's at normal incidence, and the colour is that of its mirror reflection in daylight. They and ε are means over polarisations. The film is free-standing and has that mean ε, and the sunlight is AM1.5G. The sphere is far smaller than the wavelength, and a value for a range is a mean over photon energy.", "r²SCAN misplaces the f levels of La, so the transitions from or to them are unreliable.", "The lowest plasmon is taken as the first energy at which ε₁ rises through zero with an ε₂ under 2, or under 5 if that zero is sharp. The strongest peak of energy loss can lie far higher. Over 8 eV ε₁ often grazes zero, so the plasmon can be many eV wide, and another zero could have counted. Its energy hasn't been tested against measurement."], "values": {"unscreened_plasma_energy_of_free_electrons_eV": 2.89, "least_unscreened_plasma_energy_over_polarisations_eV": 2.57, "polarisation_of_plasmon_and_onset": "in the direction in which the crystal conducts best", "lowest_plasmon_eV": 10.39, "interband_onset_eV": null, "reflectance_percent": {"450 nm": 44, "550 nm": 47, "633 nm": 50, "650 nm": 51}, "permittivity_at_633_nm": {"ε1": 1.3, "ε2": 16}, "interband_ε2": {"0.5 eV": 57, "0.75 eV": 37, "1 eV": 27, "1.25 eV": 23, "1.5 eV": 21, "2 eV": 16, "3 eV": 13, "5 eV": 9.2}, "colour_CIELAB": {"L*": 74, "a*": 1, "b*": 3, "C*": 4}, "sunlight_absorbed_by_an_opaque_piece_percent": 47, "daylight_through_a_10_nm_film_percent": 30, "width_of_hyperbolic_range_eV": 0.0, "absorption_of_a_small_sphere_in_water_um2_per_um3": {"400 to 700 nm": 17, "700 to 1350 nm": 5.8}, "mean_interband_ε2_from_800_to_2500_nm": 31}, "structure": {"cell": {"a": 10.005, "b": 5.78, "c": 6.408, "beta": 103.15}, "sites": [["La", "4i", 0.3643, 0, 0.1833], ["Pd", "4i", 0.1215, 0, 0.6777], ["Pd", "8j", 0.1401, 0.2603, 0.3216], ["Sb", "2a", 0, 0, 0]], "relaxed_in": "r²SCAN", "starting_structure": "a calculated one from the Alexandria database"}, "ground_state": {"method": "r²SCAN", "program": "dft", "energy_above_hull_meV_per_atom": 55, "magnetic_order": "none"}, "notes_on_the_results": {"notes": ["The free electrons' plasma energy is 2.89 eV (3.2 at 42° from c, 2.8 at 29° from a and 2.6 along b). The plasmon is given for light polarised in the direction in which the crystal conducts best. That polarisation's ε₁ first rises through zero at 2.59 eV, but with an ε₂ of 12 that is too damped to count as a plasmon. The lowest zero that is sharp, or has little loss, is the plasmon at 10.39 eV.", "For light polarised in the direction in which the crystal conducts best, the ε₂ of the transitions between bands is already over 1 at 0.3 eV, the lowest energy that is looked at, so no onset is given. A clear window, in which it stays under 1 just above the plasmon, is looked for only where the plasmon lies under 5 eV.", "At 633 nm, by axis, ε is −3.0 + 13i nearly perpendicular to the ab plane, 1.5 + 18i at 6° from a and 5.3 + 19i along b. Depending on the polarisation, the reflectance runs from 49 to 52%, a contrast of 3 points.", "The absorption of a small sphere of it in water has no strong, clear peak between 0.5 and 5 eV, but rises to 57 μm² per μm³ by 5 eV. The sphere's plasmon needs ε₁ near −3.5 and a small ε₂.", "From 0.65 eV to 2.62 eV, ε₁ is negative for one polarisation and positive for another, and that is the widest of several such stretches. But to count as hyperbolic it has to be larger in size than ε₂ in both, and no such range is 0.05 eV wide. Within that stretch it comes nearest at 1.16 eV, where ε is −16 + 28i perpendicular to the ab plane and 13 + 22i along b."]}, "run_times": {"this_property": ["r²SCAN single point with independent-particle optics (9 atoms, 384 k-points, 180 bands, k·p interpolation between the k-points): 1.7 min on 16 vCPUs (AMD EPYC)."]}}